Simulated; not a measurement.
{"formula": "TlAg2RhF8", "space_group": "P2/m", "property": "refractive index and optical absorption", "method": {"name": "r²SCAN by independent particles, moved to HSE06's gap, without excitons, local fields, phonons or spin–orbit coupling", "program": "dft"}, "notes": ["The onsets share the error of HSE06's gap. In our tests on 13 compounds of Ru, Rh or Os without moments, to which it gave under 2.3 eV, HSE06's gap was always wider than the measured one, by 0.35 eV on average.", "In our tests on five halides of Tl or Pb, HSE06's gap with the coupling was 0.4 to 1.0 eV narrower than the measured one.", "The remaining notes are on the crystal's structure and ground state.", "r²SCAN puts Cu's and Ag's filled d levels too high, so such a compound's gap is typically 1 to 2 eV too narrow, and can close."], "caution": "Some of these results are doubtful; see the notes after them.", "structure": {"cell": {"a": 4.968, "b": 6.758, "c": 5.496, "beta": 92.12}, "sites": [["Tl", "1a", 0, 0, 0], ["Ag", "2l", 0.5, 0.2664, 0.5], ["Rh", "1b", 0, 0.5, 0], ["F", "2m", 0.3349, 0, 0.2477], ["F", "2n", 0.3207, 0.5, 0.222], ["F", "4o", 0.1439, 0.2779, 0.8055]], "relaxed_in": "r²SCAN", "starting_structure": "a calculated one from the Alexandria database"}, "values": {"refractive_index_at_long_wavelengths": 1.91, "electronic_permittivity": 3.64, "refractive_index_at_589_nm": 2.16, "refractive_index_at_589_nm_by_polarisation": {"at 38° from a": 1.93, "along b": 2.2, "at 40° from c": 2.33}, "birefringence_at_long_wavelengths": 0.215, "birefringence_at_589_nm": 0.401, "abbe_number": null, "onset_of_direct_absorption_at_1_per_μm_eV": 2.11, "onset_above_band_gap_eV": 0.42, "onset_of_direct_absorption_at_10_per_μm_eV": 2.76, "direct_absorption_at_589_nm_per_μm": 0.98, "efficiency_of_an_ideal_solar_cell_0.5_μm_thick_by_direct_absorption_percent": 17.5}, "ground_state": {"method": "r²SCAN", "program": "dft", "energy_above_hull_meV_per_atom": 35, "magnetic_order": "none"}, "notes_on_the_results": {"notes": ["The shift to HSE06's gap, of 1.24 eV, is probably set by d or f levels. It would then be false for the other transitions, and this spectrum far from the real one.", "Every transition is moved up by 1.24 eV, which makes the least direct gap 1.69 eV, as in HSE06. That is also its band gap.", "The transition across r²SCAN's least direct gap, at Γ, is forbidden or nearly so: its Kane energy 2|p|²/m is under 0.01 eV. No transition at that point up to 3.0 eV higher has a mean Kane energy of 1 eV.", "Direct absorption that is under 1 per μm, but can still matter in a thick piece, begins at the least direct gap of 1.69 eV.", "Some polarisation reaches 1 per μm at 2.03 eV, and at 2.24 eV all of them do, a spread of 0.21 eV. The first polarisation lies nearly perpendicular to the ab plane and the last at 31° from a, 68° apart.", "Up to 9 eV, the mean ε₂, smoothed by 0.1 eV, has peaks of 4.1 at 3.3 eV, 2.9 at 4.2 eV and 3.9 at 8.8 eV.", "Light of 589 nm lies above the direct gap, so the index there is the real part of a complex one, which we haven't tested and which can change fast with the wavelength. The mean index rises by 0.2023 from 656 to 486 nm, for an Abbe number of 5.7, which doesn't count, since the crystal absorbs at or near those wavelengths.", "Sunlight (AM1.5G) offers 22.7 mA/cm² above the band gap of 1.69 eV, of which a film 500 nm thick on a mirror, with no reflection at its front, absorbs 13.8. With only the radiative loss of a perfect absorber with that gap, a film's efficiency would be 17.5%. That is as uncertain as the absorption near the edge.", "The shift exceeds the gap that it corrects, so the strength of the absorption near the edge is uncertain. If p, d or f levels of Tl form a band edge, spin–orbit coupling mixes them, which can brighten a weak or forbidden transition, though not one that parity forbids, and can shrink the spread between polarisations.", "The remaining notes are on the crystal's structure and ground state.", "The crystal's relaxation moved far from the starting structure."], "on_the_method": {"known_error": "In our test on pyrite, in which so large a shift was set by d levels, this method put the edge of absorption over 1 eV too high."}}, "run_times": {"this_property": ["HSE06 single point with band energies (12 atoms, 90 k-points, bands at 6 k-points): 26 s on 16 vCPUs (Intel Xeon).", "r²SCAN single point with independent-particle optics (12 atoms, 180 k-points, 90-point k-mesh for the optics, 106 bands, k·p interpolation between the k-points): 77 s on 4 vCPUs (Intel Xeon).", "r²SCAN single point with independent-particle optics (12 atoms, 180 k-points, 1 k-point for the optics, 20 empty bands): 45 s on 4 vCPUs (Intel Xeon).", "Together these used 15 vCPU-minutes."]}}